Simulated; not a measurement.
{"formula": "Y4Ga2O9", "space_group": "P2_1/c", "property": "point defect", "of": {"defect": "Ga on Y's site", "site": ["Y", "4e", 0.2741, 0.1001, 0.7995]}, "method": {"name": "r²SCAN supercell at one k-point, searched from several starting structures in PBEsol, relaxed in VASP, given its energies by single points in our DFT code, corrected for its size, and set against HSE06's band edges", "program": "VASP 6.6.1 for the supercells' structures, with our DFT code for their energies, our DFT code for the band edges and the permittivity, and pydefect 0.10.1 for the correction", "known_error": "This sort of defect wasn't checked systematically, but donors' levels deeper than 0.1 eV were 0.4 eV from measured ones on average, and anion vacancies' 0.6 eV, and localised holes were up to 0.8 eV too deep; formation energies were 0.5 eV off for Schottky and Frenkel pairs, nearly all in halides, and a like calculation of neutral oxygen vacancies was 0.8 eV off. All those tests but the oxygen vacancies' had VASP's energies for the supercells, and not our DFT code's. The cells weren't relaxed again in our DFT code, which would usually change the energies only slightly. A capture's relaxation and emission peak are more sensitive to that."}, "notes": ["O₂ is taken as no richer than at 1000 K and 1 bar, and all else is at 0 K.", "An electron that might trap itself beside it wasn't sought. Only the nearest neighbours are listed, so longer bonds may be left out. HSE06 often makes so wide a gap too narrow, by a few tenths of an eV or, in the widest, by over 2 eV, so levels may lie further from one edge or both than is given, and one just inside the true gap may be missed. The edges' error also passes into the formation energies of charged states, and of those with a shallow or localised carrier.", "The remaining notes are on the crystal's structure and ground state.", "The gap in r²SCAN is typically 20 to 30% too narrow, by our tests."], "caution": "Some of these results are doubtful; see the notes after them.", "structure": {"cell": {"a": 7.359, "b": 10.535, "c": 11.307, "beta": 107.87}, "sites": [["Y", "4e", 0.0841, 0.115, 0.4095], ["Y", "4e", 0.236, 0.6183, 0.7201], ["Y", "4e", 0.2741, 0.1001, 0.7995], ["Y", "4e", 0.4079, 0.6309, 0.058], ["Ga", "4e", 0.0851, 0.6729, 0.3914], ["Ga", "4e", 0.4463, 0.1678, 0.1209], ["O", "4e", 0.0251, 0.5149, 0.3266], ["O", "4e", 0.0351, 0.2345, 0.7478], ["O", "4e", 0.1179, 0.7393, 0.5455], ["O", "4e", 0.1882, 0.0058, 0.6052], ["O", "4e", 0.3136, 0.2356, 0.9719], ["O", "4e", 0.3213, 0.7315, 0.387], ["O", "4e", 0.3342, 0.0009, 0.3915], ["O", "4e", 0.4333, -0.0018, 0.141], ["O", "4e", 0.4783, 0.2467, 0.7688]], "relaxed_in": "r²SCAN", "starting_structure": "a calculated one from the Materials Project"}, "values": {"host_band_gap_eV": 5.34, "stable_charges": [1, 0], "further_charges_may_be_stable": true, "transition_levels": [{"charges": "+1/0", "above_valence_band_eV": 1.11, "below_conduction_band_eV": 4.23, "kind": "hole localised at the defect"}], "formation_energy_with_fermi_level_at_valence_band_top_eV": {"+3": null, "+2": null, "+1": 0.11, "0": 1.22}, "formation_energy_with_fermi_level_in_mid_gap_eV": 1.22, "growth_for_these_energies": {"favours_the_defect": "most", "chemical_potentials_from_elements_at_0_K_eV": {"Ga": -3.82, "Y": -8.03}, "in_equilibrium_with": ["the phases into which the crystal would decompose, in its place", "solid Y₂O₃ from the Materials Project", "solid Y₃Ga₅O₁₂ from the Materials Project"]}, "unpaired_electrons": {"+1": 1, "0": 0}, "capture_of_a_carrier": {"charge_before": 1, "captures": "electron", "zero_phonon_line_eV": 4.23, "relaxation_energy_eV": 1.4, "mean_phonon_energy_meV": 47, "huang_rhys_factor": 30.0, "classical_barrier_to_nonradiative_capture_eV": 1.43, "emission_peak_if_radiative_eV": 2.83, "emission_width_at_300_K_eV": 0.71}}, "ground_state": {"method": "r²SCAN", "program": "our DFT code", "energy_above_hull_meV_per_atom": 29, "magnetic_order": "none"}, "notes_on_the_results": {"notes": ["Charges from +4 to −2 were calculated, in a supercell of 120 atoms whose images lie 11.4 Å apart. There, at one mean-value k-point, away from Γ, VASP relaxed 28 defect structures with PBEsol, and then, with r²SCAN, the best at each charge that the defect held. A relaxation stops, often at its first step in the second functional, once it is predicted to gain under 4 meV more in the first or 8 meV in the second, and that gain is counted. One that runs out of steps may have up to 50 meV left. The size correction (after Kumagai and Oba) uses a static permittivity of 12.8 to 14.7 by axis. Of three sites it is on the one that is lowest at a charge of 0, by 0.21 and 0.54 eV in PBEsol. Its other charges were started only there, and on another site its levels may differ. Of the four sites that Y has, only three were calculated.", "Aligned by the mean electrostatic potential, HSE06's valence-band top lies 0.76 eV below r²SCAN's, and its conduction-band bottom 0.31 eV above r²SCAN's, whose gap is 4.26 eV with the supercell's settings. Unless it is said below, a deep level stays put while those edges move, so its depth changes by that edge's shift.", "The formation energies and levels are from single points in our DFT code with r²SCAN, at the same k-point, on the structures that VASP relaxed: the perfect cell's and the defect's at charges of +3, +2, +1, 0, −1 and −2, and also as the trapped hole distorts it. The elements' energies are our DFT code's too, as the chemical potentials are. The structures, the spins, the orbitals that decide which states count and the relaxation that follows a capture are VASP's. So are r²SCAN's own gap and band edges above, and the energy by which the perfect crystal traps a carrier, which therefore compares only roughly with the energies here.", "At the level (+1/0) the hole is localised on a single O (one with 1 Ga and 2 Y neighbours). Its energy is taken from the orbital that it empties, in the distorted cell with that orbital filled, since r²SCAN would spread it out, and moves with the valence-band top from r²SCAN to HSE06.", "At a charge of 0, it has 5 O at 1.93 to 2.10 Å, where Y had 6 O at 2.19 to 2.36 Å (of which 1 O is now 2.82 Å away), and lies 0.4 Å off the site. At a charge of −2, it has 3 O at 2.04 to 2.28 Å, where Y had 6 O at 2.19 to 2.36 Å (of which 3 O are now 2.69 to 3.22 Å away), and one O atom has moved 1.0 Å away from the defect's site. At a charge of +1 the defect has the localised hole. 76% of its orbital is on one O, with 6% on another O nearby. The first O's bond to Ga, of 1.80 Å, lengthens by 0.03 Å, and its 2 bonds to Y, of 2.18 to 2.38 Å, lengthen by between 0.13 and 0.65 Å. The O moves 0.45 Å relative to those neighbours.", "At a charge of +2 it or the atoms near it can rearrange, but the best such structure that was found didn't come out stable: it has 5 O at 1.85 to 2.21 Å, where Y had 6 O at 2.19 to 2.36 Å (of which 1 O is now 3.13 Å away), and lies 0.8 Å off the site, and 2 O atoms have moved 1.0 to 1.3 Å off their sites, and two O have formed a bond of 1.55 Å.", "These energies put the crystal 29 meV per atom above its competing phases of other formulas, which is within the functional's error, so it is taken as level with them, which narrows the chemical potentials' range or fixes them.", "At a charge of +1 the defect can capture an electron from the conduction-band bottom, which frees 4.23 eV. The atoms then move, by 4.4 amu^½ Å in mass-weighted distance, and give 1.40 eV to phonons, so the emission peaks at 2.83 eV. Of that relaxation, 0.33 eV is the correction for the cell's size, mostly for the ions' polarisation beyond it. The motion and its forces are only those within the cell. By the forces that set off that motion, the phonons' mean energy is 47 meV, and so the Huang–Rhys factor is 30. That makes the band 0.60 eV wide at half its height in the cold, and 0.71 eV at 300 K. The two states' parabolas cross 1.4 eV up, which is the classical barrier to capture without light. Any error in HSE06's gap passes into these energies. Stiff modes rule the phonons' mean energy, so the Huang–Rhys factor is a lower bound. The electron is taken from its band's edge, though by this method it first traps itself in this crystal, by 0.65 eV, which would lower the zero-phonon line by as much. In our tests in GaN, this method's emission peaks were 0.15 to 0.9 eV too low.", "At a charge of −2, but for the move of the conduction-band bottom to HSE06's, electrons are bound hardly more deeply than in the perfect crystal, if at all, and may lie on the host. So that charge isn't counted. By this method a hole also traps itself in the perfect crystal, by 0.83 eV, so no more than the rest of its depth binds it to the defect. Whether a charge more negative than 0 is stable isn't known, since that turns on an energy that this method can't give.", "These numbers aren't settled, and are only for information. With the Fermi level at the valence-band top, the formation energy came out at 6.11 eV at a charge of −1 and 10.45 eV at −2. Counted from the valence-band top, the runs put the level (0/−2) at 4.61 eV.", "With two or more holes, this defect may have a lower structure than the search found, since the atoms around it can then bond or move in more ways than were tried. So the values that this is likeliest to change aren't given, and the others are for the structures that were found."]}, "run_times": {"this_property": ["Our DFT code, r²SCAN single point (60 atoms, 12 k-points): 13 s on 16 vCPUs (Intel Xeon).", "Our DFT code, HSE06 single point with band energies (60 atoms, 6 k-points, bands at 1 k-point): 2.7 min on 32 vCPUs (Intel Xeon).", "Our DFT code, r²SCAN single point with band energies (60 atoms, 24 k-points, bands at 4 k-points): 22 s on 16 vCPUs (Intel Xeon).", "Our DFT code, r²SCAN DFPT Γ-point phonons, permittivity and Born charges with their ground state (60 atoms, 12 k-points, further k-points of its own for the field's response): 8.4 min on 16 vCPUs (Intel Xeon).", "pydefect, finite-size charge corrections, 40 runs: 2 to 6 s each on 4 vCPUs, summing to 2.0 min.", "Our DFT code, r²SCAN single point, 8 runs (120 atoms, 1 k-point): from 43 s (charged cell) to 4.2 min (spin-polarised, charged cell) on 4 vCPUs (Intel Xeon), summing to 16 min.", "Our DFT code, r²SCAN single point with band energies (60 atoms, 24 k-points, bands at 12 k-points): 87 s on 4 vCPUs (Intel Xeon).", "Its runs, timed or not, include those on the perfect crystal, and any on an element, but not those behind its hull of competing phases."]}}